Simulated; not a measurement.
{"formula": "Y8As3PTe4", "space_group": "R-3m", "property": "plasma frequency and Fermi velocity", "method": {"name": "r²SCAN+rVV10", "program": "The DFT code and BoltzTraP2 26.3.1", "known_error": "In our tests on 28 metals, its plasma frequencies missed the measured ones by 13% in the median and were mostly too high, most of all in the magnets Fe and FeSn, at 1.7 and 2.6 times the measured."}, "notes": ["BoltzTraP2 interpolated the bands from 1024 irreducible k-points. The sums over the Fermi surface are at 300 K, without spin–orbit coupling. The plasma frequency is Drude's, unscreened. All electrons are taken to have one mean free path λ, which isn't calculated. Correlations that make electrons heavier are left out."], "values": {"plasma_frequency_eV": 3.73, "rms_fermi_velocity_1e5_m_per_s": 6.05, "resistivity_times_mean_free_path_1e-16_ohm_m2": 22.5, "lowest_plasma_frequency_eV": 2.8, "highest_plasma_frequency_eV": 4.12, "resistivity_times_mean_free_path_along_best_axis_1e-16_ohm_m2": 18.7, "resistivity_times_mean_free_path_along_worst_axis_1e-16_ohm_m2": 38.5}, "structure": {"cell": {"a": 8.335, "c": 21.073}, "sites": [["Y", "6c", 0, 0, 0.2395], ["Y", "18h", 0.1639, 0.8361, 0.5718], ["As", "9d", 0.5, 0, 0.5], ["P", "3b", 0, 0, 0.5], ["Te", "3a", 0, 0, 0], ["Te", "9e", 0.5, 0, 0]], "relaxed_in": "r²SCAN+rVV10", "starting_structure": "a calculated one from the Alexandria database"}, "ground_state": {"method": "r²SCAN+rVV10", "program": "dft", "energy_above_hull_meV_per_atom": 14, "magnetic_order": "none"}, "notes_on_the_results": {"notes": ["The plasma frequency is 4.12 eV in the ab plane and 2.80 along c, with a root mean square of 3.73. On their own k-mesh, these sums have 0.38 states per eV and atom at the Fermi level.", "The resistivity times λ is 18.7 × 10⁻¹⁶ Ω m² in the ab plane and 38.5 along c, with a harmonic mean of 22.5."]}, "run_times": {"this_property": ["r²SCAN+rVV10 single point with band energies, 9 runs (16 atoms, 5×5×5 k-mesh): from 12 s (bands at 32 k-points) to 77 s (bands at 1,024 k-points) on 16 vCPUs (AMD EPYC), summing to 5.4 min.", "BoltzTraP2, band interpolation and Boltzmann transport, 5 runs (16 atoms, 6 bands): from 3 s (32 irreducible k-points) to 8 s (1,024 irreducible k-points) on 4 vCPUs (Intel Xeon), summing to 21 s.", "Together these used 88 vCPU-minutes."]}}